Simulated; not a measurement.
{"subject": "A step of wet etching: the Ge–Si bond of GeH(SiH₃)(OH)–SiH₃, attacked in water by H₃O⁺ (hydrolysis), with 3 further water molecules", "context": "The cluster is a free molecule that stands for one site of SiGe, with no lattice to hold it. The etchant is met in acid baths. Clusters and etchants are crossed systematically, so this needn't be a workable etch, and one step's rate isn't a film's etch rate.", "cluster_smiles": "[OH][GeH:1]([SiH3])[SiH3:2]", "etchant_smiles": "[OH3+:3]", "numbered_atoms": "1 is the centre, 2 leaves it, and 3 or an atom like it attacks. Protons on N, O, S and halogens are free to move, so the names are of the starting forms.", "total_charge": 1, "method": {"search": "A learned potential (OrbMol-v2), with a correction for the solvent that we fitted to DFT, searched at random for the complexes, intermediates and saddles, with protons passing directly or by way of the other molecules. It kept only paths on which the named etchant breaks the named bond, though a water may bind the centre too, and which leave the cluster's other bonds whole. So an attack by another of the molecules, on another bond or on a capping group may be faster. Most of that search ran on a quicker network that we taught to copy the potential, which then refined the lowest. All structures are closed shells, so no path by way of radicals, or of the solid's own electrons and holes, was searched.", "structures_and_vibrations": "B3LYP-D4 in PySCF, in a C-PCM continuum of water with SMD's radii (but at least 2 Å for metals), then converged the lowest candidates, followed each saddle downhill to both its ends by relaxations in short steps, and gave the vibrations, by differences of its forces. Its basis is def2-SVP on H to F, and def2-TZVP on heavier atoms without the main groups' f functions, with diffuse functions on N, chalcogens and halogens. Every structure, vibration and energy here is from DFT or beyond. ", "energies": "Final energies are single points by PySCF, in the def2-TZVPD basis with density fitting, in SMD's continuum of water at 25 °C, with SMD18's radii for Br and I and at least 2 Å for each metal. Elements past Kr have def2's scalar-relativistic core potentials, and there is no other relativity, no spin–orbit coupling and no counterpoise correction. The second continuum is C-PCM, with 1.2 times the van der Waals radii (1.32 Å for H, and at least 2.4 Å for metals) and no surface tensions. The values in a vacuum are on the same structures. There most ions with two or more negative charges don't bind their last electrons, which only the basis holds in. CCSD(T) is a composite estimate of its basis limit in a vacuum, with ωB97M-V's solvation energy added: Hartree–Fock in quadruple zeta, MP2's correlation extrapolated from triple and quadruple zeta (both by PySCF), and Psi4's DLPNO-CCSD(T) less its local MP2 in triple zeta, with its normal cut-offs, but for a tight one on pairs and looser ones on triples. The bases are jun-cc-pV(n+d)Z for H, B to F and Al to Cl, cc-pwCVnZ for the d block, and aug-cc-pwCVnZ less its highest diffuse shell for the heavier p block, with core potentials from Cu on. The d block's outer cores and the heavier p block's d shells are correlated, and other cores are frozen. On 14 small reactions of ours, the local approximation was 0.014 eV (0.6% of their mean size) from canonical CCSD(T) on average, and at most 0.04 eV (3%), and bound every complex a little too weakly.", "charges_and_bond_orders": "Charges, Wiberg's bond orders (both in intrinsic atomic orbitals) and frontier levels are ωB97M-V's in SMD. Atoms are numbered by their lines in that point's own structure, and angles are in degrees.", "free_energies": "A free energy adds to each method's energy the zero-point and thermal terms of a rigid rotor and harmonic oscillator, with Grimme's free-rotor entropy for soft modes, at 1 mol/L. Each state is the lowest arrangement that was found for it, with no symmetry number or entropy of conformers, so values are for one bond. Changes of conformer and of hydrogen bonds, the moves of protons away from an intermediate's centre or within the reactants' and products' complexes, and a metal's uptake of water are all taken to be fast.", "barriers_and_rates": "The barrier is the largest rise in free energy along the path, from the separate reactants, their complex, or any intermediate that is reached before that rise's top. B3LYP-D4, with estimated thermal terms, judges which minima off the path are so reached. But where such a minimum seemed deep enough to raise the barrier, and its way in lay within about 30 kJ/mol of that top, ωB97M-V at 25 °C settles it for all methods. Every method's barrier is along the path that is lowest by ωB97M-V, which needn't be its own lowest. Rates are Eyring's, with no tunnelling or recrossing. The continuum is that of pure water at 25 °C at every temperature, which is a rough stand-in for a hot or concentrated bath, and its own entropy is counted in the energy. Bringing molecules together costs a gas's entropy here, so a barrier from the separate reactants probably grows too fast with temperature, by roughly 15 kJ/mol in 100 K, and these rates give no reliable activation energy."}, "known_errors": "These calculations missed their check against measurements, in every method. On 31 measured rates of molecules in water, ωB97M-V's barriers are 13 kJ/mol (17%) off on average, which is over a hundredfold in rate. It orders 49 of 53 clearly different pairs of molecules' rates rightly, but its differences are about as far off as the measured ones are large. Against 19 etch rates of Si, Ge and their compounds, each taken as one site's barrier, it's 27 kJ/mol (30%) off, and orders only 16 of 21 clear pairs rightly, so it doesn't predict selectivities. Its 22 activation energies are 30 kJ/mol (51%) too low on average. No molecule tested an oxidation, fluoride's attack on Si, or any bond of Si or Ge but Si–O, and nothing tested HfO₂, ZrO₂, a low-k film or any III–V compound but AlN. For bonds of Ge, ωB97M-V rightly makes SiGe slower than Si in TMAH, but with a barrier 40 kJ/mol (46%) too high. That of Ge in H₂O₂ is 57 (83%) too high, which wrongly makes it slower than Si there, though it really etches far faster. H₃O⁺ has to stay beside the bond, and one of its own few waters attacks, so its barrier is probably higher than in a bath. Water's own path also runs in such a bath, so a barrier above water's doesn't mean that this etchant slows the step. In our own tests, three new searches in place of the one, with an earlier and less thorough way of following them up, moved 102 barriers by 4 kJ/mol (6%) on average, 13 of them by over 10, and by at most 26. Converging and vibrating the structures again in a triple-zeta basis on every atom moved 21 smaller cases' barriers by 1.2 kJ/mol (1.4%) on average, and by at most 4. The forces leave out the grid's response. Adding it, on a finer grid, moved 34 structures' free energies by 0.3 kJ/mol on average (0.4% of a typical barrier), and by at most 3.", "separate_reactants": {"about": "The zero of every level is the cluster alone at 1 mol/L, and the etchant together with its waters at 1 mol/L, each in the continuum.", "cluster": {"centre": "Ge2", "centre's_charge": 0.5, "centre's_neighbours": [{"atoms": "Ge2–Si4", "group": "SiH₃, which leaves", "length_ang": 2.402, "bond_order": 0.96, "charge": 0.42}, {"atoms": "Ge2–O1", "group": "OH", "length_ang": 1.845, "bond_order": 0.73, "charge": -0.89, "hydrogen_bonds_accepted": 0, "angle_from_the_leaving_atom": 108}, {"atoms": "Ge2–Si3", "group": "SiH₃", "length_ang": 2.402, "bond_order": 0.96, "charge": 0.42, "angle_from_the_leaving_atom": 115}, {"atoms": "Ge2–H6", "group": "H", "length_ang": 1.542, "bond_order": 0.95, "charge": -0.08, "angle_from_the_leaving_atom": 112}], "highest_filled_eV": -9.269, "lowest_empty_eV": 0.856}, "etchant_with_its_waters": {"molecules": "H₃O⁺ + 3 H₂O", "highest_filled_eV": -12.24, "imaginary_modes_counted_as_real_per_cm": ["30i"]}}, "mechanism": "direct: no adduct of the new group was found to lie on the path", "lowest_path_found": [{"point": "the reactants' complex", "molecules": "GeSi₂H₉O⁺ + 4 H₂O", "free_energy_at_25_C_kJ_per_mol": {"ωB97M-V": 20.6, "PBE0-D3(BJ)": 16.8, "r²SCAN-D4": 20.2, "LC-ωPBE-D3(BJ)": 21.6, "ωB97M-V in C-PCM": 19.1}, "energy_without_thermal_terms_by_ωB97M-V_kJ_per_mol": -43.3, "centre": "Ge2", "centre's_charge": 0.46, "centre's_neighbours": [{"atoms": "Ge2–Si4", "group": "SiH₃, which leaves", "length_ang": 2.399, "bond_order": 0.98, "charge": 0.47}, {"atoms": "Ge2–O1", "group": "OH₂", "length_ang": 1.917, "bond_order": 0.6, "charge": -0.69, "hydrogen_bonds_accepted": 0, "angle_from_the_leaving_atom": 103}, {"atoms": "Ge2–Si3", "group": "SiH₃", "length_ang": 2.401, "bond_order": 0.97, "charge": 0.45, "angle_from_the_leaving_atom": 119}, {"atoms": "Ge2–H10", "group": "H", "length_ang": 1.538, "bond_order": 0.96, "charge": -0.05, "angle_from_the_leaving_atom": 114}]}, {"point": "saddle 1", "what": "Between the two ends of its descents, Ge2–O7 forms, Ge2–Si4 breaks and H9 moves from O1 to Si4.", "unstable_mode_per_cm": "344i", "that_mode_mostly_changes": ["Si4–H9", "O1–H9"], "free_energy_at_25_C_kJ_per_mol": {"ωB97M-V": 184.6, "PBE0-D3(BJ)": 179.6, "r²SCAN-D4": 177.8, "LC-ωPBE-D3(BJ)": 194.6, "ωB97M-V in C-PCM": 196.1}, "energy_without_thermal_terms_by_ωB97M-V_kJ_per_mol": 135.5, "centre": "Ge2", "centre's_charge": 0.94, "centre's_neighbours": [{"atoms": "Ge2–Si4", "group": "SiH₃, which leaves", "length_ang": 3.42, "bond_order": 0.14, "charge": -0.14}, {"atoms": "Ge2–O1", "group": "OH₂", "length_ang": 1.91, "bond_order": 0.56, "charge": -0.7, "hydrogen_bonds_accepted": 0, "angle_from_the_leaving_atom": 65}, {"atoms": "Ge2–Si3", "group": "SiH₃", "length_ang": 2.392, "bond_order": 0.95, "charge": 0.48, "angle_from_the_leaving_atom": 79}, {"atoms": "Ge2–O7", "group": "OH₂", "length_ang": 1.885, "bond_order": 0.62, "charge": -0.68, "hydrogen_bonds_accepted": 0, "angle_from_the_leaving_atom": 161}, {"atoms": "Ge2–H10", "group": "H", "length_ang": 1.523, "bond_order": 0.95, "charge": -0.03, "angle_from_the_leaving_atom": 86}], "other_changing_bonds": [{"atoms": "O1–H9", "length_ang": 1.088, "bond_order": 0.55}, {"atoms": "Si4–H9", "length_ang": 2.085, "bond_order": 0.3}], "other_imaginary_modes_counted_as_real_per_cm": ["101i"]}, {"point": "the products' complex", "molecules": "GeSiH₆O₂ + SiH₄ + H₃O⁺ + 2 H₂O", "free_energy_at_25_C_kJ_per_mol": {"ωB97M-V": 7.6, "PBE0-D3(BJ)": 18.1, "r²SCAN-D4": 10.2, "LC-ωPBE-D3(BJ)": 14.3, "ωB97M-V in C-PCM": 14.5}, "energy_without_thermal_terms_by_ωB97M-V_kJ_per_mol": -47.5, "centre": "Ge2", "centre's_charge": 1.0, "centre's_neighbours": [{"atoms": "Ge2–Si4", "group": "SiH₄, which leaves", "length_ang": 4.562, "bond_order": 0, "charge": 0.57}, {"atoms": "Ge2–O1", "group": "OH", "length_ang": 1.826, "bond_order": 0.74, "charge": -0.83, "hydrogen_bonds_accepted": 1}, {"atoms": "Ge2–Si3", "group": "SiH₃", "length_ang": 2.4, "bond_order": 0.95, "charge": 0.44}, {"atoms": "Ge2–O6", "group": "OH", "length_ang": 1.84, "bond_order": 0.7, "charge": -0.81, "hydrogen_bonds_accepted": 1}, {"atoms": "Ge2–H10", "group": "H", "length_ang": 1.53, "bond_order": 0.93, "charge": -0.08}]}], "barrier": {"at_25_C_kJ_per_mol": {"ωB97M-V": 184.6, "PBE0-D3(BJ)": 179.6, "r²SCAN-D4": 177.8, "LC-ωPBE-D3(BJ)": 194.6, "ωB97M-V in C-PCM": 196.1}, "range_over_the_methods_kJ_per_mol": 18.3, "that_range_as_percent_of_ωB97M-V's_barrier": 10, "by_ωB97M-V_it_runs": "from the separate reactants to saddle 1", "its_parts_by_ωB97M-V_kJ_per_mol": {"energy_in_a_vacuum": 163.2, "the_continuum": -27.6, "zero_point_energy": -5.0, "thermal_enthalpy": -2.1, "minus_T_times_entropy": 56.1}, "the_same_rise_by_the_structures'_B3LYP-D4_kJ_per_mol": 187.3}, "rates": [{"celsius": 25, "barrier_by_ωB97M-V_kJ_per_mol": 184.6, "log10_of_the_rate_per_second_with_1_mol_per_L_of_etchant": {"ωB97M-V": -19.5, "PBE0-D3(BJ)": -18.7, "r²SCAN-D4": -18.4, "LC-ωPBE-D3(BJ)": -21.3, "ωB97M-V in C-PCM": -21.6}, "log10_of_the_dilute_rate_constant_from_the_separate_reactants_by_ωB97M-V_L_per_mol_s": -19.5}, {"celsius": 80, "barrier_by_ωB97M-V_kJ_per_mol": 194.9, "log10_of_the_rate_per_second_with_1_mol_per_L_of_etchant": {"ωB97M-V": -16.0, "PBE0-D3(BJ)": -15.2, "r²SCAN-D4": -15.0, "LC-ωPBE-D3(BJ)": -17.4, "ωB97M-V in C-PCM": -17.7}}, {"celsius": 160, "barrier_by_ωB97M-V_kJ_per_mol": 209.8, "log10_of_the_rate_per_second_with_1_mol_per_L_of_etchant": {"ωB97M-V": -12.3, "PBE0-D3(BJ)": -11.7, "r²SCAN-D4": -11.5, "LC-ωPBE-D3(BJ)": -13.5, "ωB97M-V in C-PCM": -13.7}}], "another_path": {"mechanism": "dissociative: the bond breaks before the new group binds", "points": ["the reactants' complex", {"point": "saddle 2", "what": "Between the two ends of its descents, Ge2–Si4 breaks, H20 moves from O6 to Si4 and H21 moves from O5 to O6.", "unstable_mode_per_cm": "1271i", "that_mode_mostly_changes": ["O6–H20", "Si4–H20"], "free_energy_at_25_C_kJ_per_mol": {"ωB97M-V": 200.3, "PBE0-D3(BJ)": 191.0, "r²SCAN-D4": 182.4, "LC-ωPBE-D3(BJ)": 205.5, "ωB97M-V in C-PCM": 202.3}, "energy_without_thermal_terms_by_ωB97M-V_kJ_per_mol": 143.7, "centre": "Ge2", "centre's_charge": 0.7, "centre's_neighbours": [{"atoms": "Ge2–Si4", "group": "SiH₄, which leaves", "length_ang": 2.676, "bond_order": 0.44, "charge": 0.54}, {"atoms": "Ge2–O1", "group": "OH", "length_ang": 1.797, "bond_order": 0.81, "charge": -0.82, "hydrogen_bonds_accepted": 1, "angle_from_the_leaving_atom": 116}, {"atoms": "Ge2–Si3", "group": "SiH₃", "length_ang": 2.403, "bond_order": 0.94, "charge": 0.48, "angle_from_the_leaving_atom": 111}, {"atoms": "Ge2–H10", "group": "H", "length_ang": 1.534, "bond_order": 0.92, "charge": -0.03, "angle_from_the_leaving_atom": 82}], "other_changing_bonds": [{"atoms": "Si4–H20", "length_ang": 1.776, "bond_order": 0.43}, {"atoms": "O6–H20", "length_ang": 1.464, "bond_order": 0.21}]}, {"point": "intermediate 1", "what": "an intermediate with the bond broken and nothing in its place", "molecules": "GeSiH₅O⁺ + SiH₄ + 4 H₂O", "free_energy_at_25_C_kJ_per_mol": {"ωB97M-V": 127.8, "PBE0-D3(BJ)": 139.1, "r²SCAN-D4": 131.5, "LC-ωPBE-D3(BJ)": 145.0, "ωB97M-V in C-PCM": 131.2}, "energy_without_thermal_terms_by_ωB97M-V_kJ_per_mol": 73.6, "centre": "Ge2", "centre's_charge": 0.92, "centre's_neighbours": [{"atoms": "Ge2–Si4", "group": "SiH₄, which leaves", "length_ang": 3.284, "bond_order": 0.11, "charge": 0.74}, {"atoms": "Ge2–O1", "group": "OH", "length_ang": 1.762, "bond_order": 0.93, "charge": -0.81, "hydrogen_bonds_accepted": 1, "angle_from_the_leaving_atom": 111}, {"atoms": "Ge2–Si3", "group": "SiH₃", "length_ang": 2.416, "bond_order": 0.92, "charge": 0.51, "angle_from_the_leaving_atom": 97}, {"atoms": "Ge2–H10", "group": "H", "length_ang": 1.529, "bond_order": 0.94, "charge": -0.02, "angle_from_the_leaving_atom": 84}], "imaginary_modes_counted_as_real_per_cm": ["5i"]}, {"point": "held point 1", "what": "No lower saddle was found for this part, in which Ge2–O7 forms and H23 moves from O7 to O6. In its place this is the structure relaxed with Ge2–O7 held apart, from which DFT falls to the bonded side when it's let go.", "force_left_on_that_bond_eV_per_ang": 0.02, "free_energy_at_25_C_kJ_per_mol": {"ωB97M-V": 131.3, "PBE0-D3(BJ)": 146.9, "r²SCAN-D4": 139.2, "LC-ωPBE-D3(BJ)": 148.3, "ωB97M-V in C-PCM": 134.4}, "energy_without_thermal_terms_by_ωB97M-V_kJ_per_mol": 77.1, "centre": "Ge2", "centre's_charge": 0.93, "centre's_neighbours": [{"atoms": "Ge2–Si4", "group": "SiH₄, which leaves", "length_ang": 3.202, "bond_order": 0.13, "charge": 0.74}, {"atoms": "Ge2–O1", "group": "OH", "length_ang": 1.759, "bond_order": 0.94, "charge": -0.83, "hydrogen_bonds_accepted": 0, "angle_from_the_leaving_atom": 80}, {"atoms": "Ge2–Si3", "group": "SiH₃", "length_ang": 2.413, "bond_order": 0.92, "charge": 0.5, "angle_from_the_leaving_atom": 110}, {"atoms": "Ge2–O7", "group": "OH₂", "length_ang": 3.659, "bond_order": 0, "charge": -0.83, "hydrogen_bonds_accepted": 0, "angle_from_the_leaving_atom": 131}, {"atoms": "Ge2–H10", "group": "H", "length_ang": 1.53, "bond_order": 0.95, "charge": -0.02, "angle_from_the_leaving_atom": 94}]}, "the products' complex"], "barrier_at_25_C_kJ_per_mol": {"ωB97M-V": 200.3, "PBE0-D3(BJ)": 191.0, "r²SCAN-D4": 182.4, "LC-ωPBE-D3(BJ)": 205.5, "ωB97M-V in C-PCM": 202.3}}, "other_minima": [{"point": "intermediate 2", "what": "an adduct", "molecules": "GeSi₂H₁₁O₂⁺ + 3 H₂O", "free_energy_at_25_C_kJ_per_mol": {"ωB97M-V": 23.5, "PBE0-D3(BJ)": 29.8, "r²SCAN-D4": 29.6, "LC-ωPBE-D3(BJ)": 29.7, "ωB97M-V in C-PCM": 18.0}, "energy_without_thermal_terms_by_ωB97M-V_kJ_per_mol": -43.9, "centre": "Ge2", "centre's_charge": 0.42, "centre's_neighbours": [{"atoms": "Ge2–Si4", "group": "SiH₃, which leaves", "length_ang": 2.399, "bond_order": 0.97, "charge": 0.45}, {"atoms": "Ge2–O1", "group": "OH₂", "length_ang": 2.194, "bond_order": 0.32, "charge": -0.71, "hydrogen_bonds_accepted": 0, "angle_from_the_leaving_atom": 92}, {"atoms": "Ge2–Si3", "group": "SiH₃", "length_ang": 2.391, "bond_order": 0.97, "charge": 0.47, "angle_from_the_leaving_atom": 122}, {"atoms": "Ge2–O7", "group": "OH₂", "length_ang": 2.189, "bond_order": 0.33, "charge": -0.71, "hydrogen_bonds_accepted": 0, "angle_from_the_leaving_atom": 94}, {"atoms": "Ge2–H10", "group": "H", "length_ang": 1.529, "bond_order": 0.95, "charge": -0.06, "angle_from_the_leaving_atom": 119}], "imaginary_modes_counted_as_real_per_cm": ["34i"]}], "net_reaction": {"about": "That bond's reaction with the neutral reagent, between separate molecules in the continuum with no explicit water, each at 1 mol/L but for water, which is pure. Against eight measured equilibria, ωB97M-V's net reactions are 28 kJ/mol (109%) too favourable for the four in which HF replaces a borate's OH, and 6 (47%) off on average for the rest.", "smiles": "O + [OH][GeH]([SiH3])[SiH3] >> [OH][GeH]([OH])[SiH3] + [SiH4]", "free_energy_at_25_C_kJ_per_mol": {"ωB97M-V": -33.1, "PBE0-D3(BJ)": -16.0, "r²SCAN-D4": -27.5, "LC-ωPBE-D3(BJ)": -24.0, "CCSD(T)": -26.7, "ωB97M-V in C-PCM": -34.2}, "energy_without_thermal_terms_by_ωB97M-V_kJ_per_mol": -15.3}, "other_saddles_or_held_points": {"about": "These are the structures' own B3LYP-D4 energies, with no thermal terms, above the reactants' complex. None is on the paths above.", "list": [{"between": ["the reactants' complex", "intermediate 2"], "is_a_saddle": true, "energy_kJ_per_mol": 23.9, "changing_bonds_ang": ["O–H 1.20", "Ge–O 2.67", "O–H 1.22"]}, {"between": ["the products' complex", "intermediate 2"], "is_a_saddle": true, "energy_kJ_per_mol": 203.7, "changing_bonds_ang": ["O–H 1.41", "Ge–Si 3.20", "Si–H 2.55", "O–H 1.07"]}]}, "starts_in_the_search": 9188, "doubts": ["Some of these results are doubtful; see the notes after them."], "series": ["Ge(SiH₃)–SiH₃, with H or OH on the centre, in which what changes is the number of OH groups on the centre", "GeH(SiH₃)(OH)–SiH₃ with each etchant"], "structures_ang": {"the separate cluster": ["O -0.062 -1.923 1.148", "Ge 0.509 -0.267 0.570", "Si -1.205 1.333 1.089", "Si 1.058 -0.444 -1.761", "H -0.868 -2.200 0.685", "H 1.766 -0.060 1.440", "H -2.443 0.994 0.341", "H -0.759 2.695 0.695", "H -1.500 1.316 2.546", "H -0.163 -0.792 -2.533", "H 1.589 0.853 -2.253", "H 2.079 -1.503 -1.968"], "the reactants' complex": ["O 0.501 1.453 -0.324", "Ge -1.416 1.420 -0.343", "Si -2.033 -0.771 0.420", "Si -1.933 2.039 -2.602", "O 1.380 -1.550 2.384", "O 1.548 1.153 1.982", "O 1.546 -2.495 -0.234", "O 1.525 -0.321 -1.814", "H 1.566 -1.146 -1.256", "H -1.698 2.530 0.684", "H -1.527 -1.780 -0.541", "H -3.515 -0.833 0.485", "H -1.456 -1.013 1.765", "H -1.281 3.334 -2.918", "H -3.407 2.165 -2.713", "H -1.442 0.982 -3.519", "H 0.532 -1.798 2.788", "H 0.748 -3.020 -0.399", "H 2.058 -1.924 2.970", "H 1.049 1.612 2.676", "H 0.913 1.352 0.616", "H 1.484 0.190 2.201", "H 1.467 -2.199 0.703", "H 2.440 -0.129 -2.072", "H 0.951 0.748 -0.939"], "saddle 1": ["O -0.228 1.262 0.103", "Ge -1.092 -0.432 -0.081", "Si -0.215 -2.024 1.474", "Si -1.688 1.187 2.873", "O -1.156 0.656 -3.679", "O 2.384 0.980 0.161", "O -0.366 -0.847 -1.769", "O 2.147 -1.027 -1.713", "H -0.605 1.434 1.109", "H -2.538 -0.095 -0.423", "H -1.218 -2.182 2.548", "H 1.053 -1.449 1.973", "H 0.013 -3.296 0.750", "H -2.997 0.439 2.982", "H -0.961 0.656 4.087", "H -2.109 2.554 3.363", "H -0.832 0.370 -4.549", "H 0.786 1.202 0.140", "H -0.828 1.565 -3.575", "H 2.704 0.736 1.046", "H 2.902 1.762 -0.095", "H 0.673 -0.961 -1.787", "H -0.659 -0.243 -2.550", "H 2.376 -0.362 -1.020", "H 2.453 -1.882 -1.370"], "the products' complex": ["O 0.454 -0.731 -1.928", "Ge -1.087 0.247 -1.987", "Si -3.004 -1.157 -2.328", "Si 0.266 -1.921 1.792", "O 2.537 0.477 -0.688", "O -1.198 1.104 -0.363", "O 0.998 2.109 0.511", "O 1.112 1.840 3.084", "H 0.331 -1.626 -1.571", "H -0.728 1.397 -2.930", "H -3.070 -2.120 -1.203", "H -2.830 -1.867 -3.617", "H -4.211 -0.298 -2.358", "H -1.006 -1.161 1.712", "H 0.489 -2.638 0.512", "H 0.185 -2.903 2.901", "H 3.113 0.889 -1.351", "H 1.388 -0.984 2.039", "H 1.840 -0.010 -1.202", "H -1.602 0.563 0.336", "H 0.090 1.745 0.204", "H 1.696 1.492 0.059", "H 1.063 1.997 1.521", "H 1.559 1.015 3.334", "H 1.619 2.544 3.519"], "saddle 2": ["O -1.205 -0.526 -1.094", "Ge -1.600 -0.042 0.591", "Si -1.652 -1.842 2.183", "Si -0.267 2.069 1.553", "O 2.306 1.571 -1.410", "O 1.544 -0.094 0.515", "O -0.147 1.548 -2.585", "O 0.814 -2.376 -0.852", "H -0.536 -1.253 -1.115", "H -2.723 0.991 0.445", "H -1.654 -1.227 3.530", "H -0.443 -2.663 1.956", "H -2.891 -2.612 1.930", "H 1.073 2.172 2.168", "H -1.339 2.096 2.574", "H -0.482 3.042 0.465", "H 1.373 -0.967 0.081", "H 2.981 1.233 -2.017", "H 1.463 1.588 -1.933", "H 0.262 0.528 0.848", "H 1.912 0.491 -0.213", "H -0.191 1.325 -3.527", "H -0.567 0.788 -2.117", "H 0.620 -3.191 -0.362", "H 1.350 -2.650 -1.613"], "intermediate 1": ["O -0.542 0.280 -1.983", "Ge -1.693 0.625 -0.693", "Si -1.374 2.607 0.651", "Si -1.387 -1.554 1.745", "O 0.518 -2.303 -1.973", "O 1.262 -1.847 0.616", "O 1.709 1.574 -1.630", "O 1.786 0.803 0.954", "H 0.316 0.811 -1.896", "H -2.978 -0.146 -0.999", "H -1.225 2.123 2.040", "H -2.605 3.407 0.466", "H -0.170 3.284 0.133", "H -2.762 -1.141 2.106", "H -0.424 -1.228 2.809", "H -1.351 -2.927 1.216", "H 1.093 -2.092 -0.328", "H 0.112 -1.415 -2.090", "H 1.227 -2.345 -2.632", "H -1.045 -0.619 0.566", "H 1.837 -2.540 0.973", "H 1.821 1.371 -0.662", "H 1.583 2.534 -1.678", "H 1.662 -0.176 0.871", "H 2.629 0.915 1.418"], "held point 1": ["O 1.998 0.266 -1.087", "Ge 1.932 -0.426 0.529", "Si 0.500 0.468 2.253", "Si 0.409 -2.720 -1.107", "O -2.319 0.853 -0.682", "O 0.002 1.985 -1.430", "O 1.482 3.205 0.600", "O -1.972 -1.637 0.471", "H 0.825 -1.931 0.149", "H 3.202 -1.261 0.711", "H -0.600 1.202 1.604", "H 0.022 -0.731 2.979", "H 1.367 1.310 3.101", "H 1.687 -3.073 -1.760", "H -0.300 -3.901 -0.581", "H -0.405 -1.807 -1.924", "H -2.206 -0.034 -0.265", "H 1.244 0.898 -1.275", "H -2.944 0.714 -1.409", "H -0.872 1.569 -1.195", "H -0.110 2.384 -2.306", "H 0.900 3.718 1.180", "H 0.895 2.871 -0.113", "H -2.653 -2.234 0.123", "H -2.081 -1.686 1.434"], "intermediate 2": ["O -0.417 -0.403 2.311", "Ge -0.962 -0.459 0.187", "Si -3.078 -1.463 0.667", "Si -0.695 1.914 -0.049", "O 2.844 0.085 -0.516", "O 1.200 -0.085 -2.801", "O -1.199 -0.781 -1.966", "O 2.122 0.270 2.198", "H 2.729 -0.308 2.685", "H 0.258 -1.369 0.045", "H -2.917 -2.935 0.765", "H -3.586 -0.928 1.953", "H -4.027 -1.135 -0.425", "H 0.743 2.260 -0.142", "H -1.288 2.573 1.141", "H -1.400 2.363 -1.275", "H 3.422 -0.692 -0.593", "H 1.226 0.788 -3.222", "H 3.436 0.840 -0.670", "H 1.761 0.002 -1.994", "H -0.323 -0.518 -2.387", "H -1.891 -0.266 -2.414", "H 0.558 -0.154 2.370", "H -0.900 0.217 2.882", "H 2.384 0.184 1.251"]}, "notes_on_the_results": {"doubts": ["For saddle 1: a further imaginary mode of 101i cm⁻¹ remained, though it was pushed along that mode and relaxed again."]}, "run_times": ["search by a learned potential (OrbMol-v2) plus a model of solvation (25 atoms): 593 s on 32 vCPUs (AMD EPYC).", "convergence of saddles, with the descents to their ends, by B3LYP-D4 in C-PCM water, in PySCF, 6 runs (25 atoms): 545 to 865 s each on 8 vCPUs (AMD EPYC).", "relaxation of the lowest candidates by B3LYP-D4 in C-PCM water, in PySCF, 5 runs (25 atoms): 98 to 515 s each on 8 vCPUs (AMD EPYC).", "vibrations by B3LYP-D4 in C-PCM water, in PySCF, 7 runs (25 atoms): 481 to 790 s each on 16 vCPUs (AMD EPYC).", "def2-TZVPD single points in PySCF, in four functionals in SMD water, and in ωB97M-V also in C-PCM and a vacuum, 14 runs (3 to 25 atoms): 18 to 999 s each on 4 vCPUs (AMD EPYC, Intel Xeon).", "search by a learned potential (OrbMol-v2) plus a model of solvation, 2 runs (12 to 13 atoms): 15 to 310 s each on 16 vCPUs (AMD EPYC).", "relaxation of the lowest candidates by B3LYP-D4 in C-PCM water, in PySCF, 5 runs (3 to 13 atoms): 15 to 107 s each on 4 vCPUs (AMD EPYC).", "vibrations by B3LYP-D4 in C-PCM water, in PySCF, 5 runs (3 to 13 atoms): 7 to 249 s each on 4 vCPUs (AMD EPYC, Intel Xeon).", "search by a learned potential (OrbMol-v2) plus a model of solvation, 3 runs (3 to 10 atoms): 10 to 291 s each on 4 vCPUs (AMD EPYC)."]}